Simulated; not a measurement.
{"formula": "ZrTi2Fe9", "space_group": "R-3m", "property": "Bader charges", "method": {"name": "r²SCAN, with Bader's analysis of the density", "program": "our DFT code", "known_error": "In our tests on over 100 crystals, our DFT code's and VASP's mean charges of an element differed by 0.01 e in the median, and by about 0.3 e at most, in perchlorates, where our DFT code's match a calculation with all the electrons."}, "notes": ["Sites are numbered by element in the order of the structure's list, and are given only where an element's atoms differ by 0.05 e or more.", "A Bader charge is not an oxidation state: in a salt it's usually smaller, and in an alloy it also counts how the atoms share the space.", "Our own script averages the atoms' charges, and gives any maximum of the density on a bond between two like atoms of a non-metal or metalloid to those atoms.", "Electrons between the atoms, as in an electride, count as an atom's unless the density has a maximum there.", "The remaining notes are on the crystal's structure and ground state.", "r²SCAN puts the magnetic metals Cr, Fe and Co too low in energy beside many of their compounds, so one that has been made can seem unstable, most of all where that element is among its competing phases.", "r²SCAN can give a metal moments that are too large, or that the real one lacks, and can choose the wrong order."], "values": {"mean_charges_e": {"Zr": 1.6, "Ti": 1.28, "Fe": -0.46}, "charges_of_unlike_sites_e": {"Fe1": -0.6, "Fe2": -0.38, "Fe3": -0.47}, "mean_basin_volumes_Å3": {"Zr": 14.2, "Ti": 11.1, "Fe": 13.9}}, "structure": {"cell": {"a": 4.875, "c": 23.59}, "sites": [["Zr", "3a", 0, 0, 0], ["Ti", "6c", 0, 0, 0.1438], ["Fe", "3b", 0, 0, 0.5], ["Fe", "6c", 0, 0, 0.3331], ["Fe", "18h", 0.1653, 0.8347, 0.2481]], "relaxed_in": "r²SCAN", "starting_structure": "a calculated one from the Alexandria database"}, "ground_state": {"method": "r²SCAN", "program": "our DFT code", "energy_above_hull_meV_per_atom": 25, "magnetic_order": "ferrimagnetic"}, "run_times": {"this_property": ["Our DFT code, r²SCAN single point with Bader charges (12 atoms, 500 k-points, spin-polarised): 27 s on 16 vCPUs (AMD EPYC)."]}}